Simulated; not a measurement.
{"formula": "Ag2SnBi", "space_group": "Pbcm", "property": "Mössbauer parameters", "of": {"nucleus": "119Sn"}, "method": {"name": "r²SCAN+rVV10", "program": "dft", "known_error": "In our tests its isomer shifts missed 27 measured ones by 0.12 mm/s on average, and its splittings were typically a quarter off, and too large for tin(II)."}, "notes": ["The parameters are for atoms at rest. Velocities are for the γ ray of 23.87 keV. The splitting has the sign of eQVzz, for the excited level's tabulated quadrupole moment Q of −132 mb (Stone, IAEA, INDC(NDS)-0833, 2021).", "The isomer shift is against CaSnO₃ or SnO₂, from the density at the nucleus by a straight line that is fitted to the measured shifts of 27 sites. How well it ranks similar crystals hasn't been tested.", "Spin–orbit coupling is left out, which can move the gradients at and beside Sn and Bi. In our tests it moved some heavy elements' by next to nothing, and Bi's in Bi₂Se₃ by over half."], "values": {"sites": {"Sn": {"isomer_shift_mm_per_s": 2.4, "quadrupole_splitting_mm_per_s": -0.48, "Vzz_1e21_V_per_m2": 5.66, "asymmetry": 0.38, "Vzz_axis": "along c"}}}, "structure": {"cell": {"a": 9.049, "b": 7.601, "c": 5.567}, "sites": [["Ag", "4c", 0.1252, 0.25, 0], ["Ag", "4c", 0.6522, 0.25, 0], ["Sn", "4d", 0.1103, 0.5813, 0.25], ["Bi", "4d", 0.385, 0.0944, 0.25]], "relaxed_in": "r²SCAN+rVV10", "starting_structure": "a calculated one from the Alexandria database"}, "ground_state": {"method": "r²SCAN+rVV10", "program": "dft", "energy_above_hull_meV_per_atom": 97, "magnetic_order": "none"}, "notes_on_the_results": {"notes": ["At Sn, a coarser mesh of k-points changes the quadrupole splitting by 0.06 mm/s.", "By Löwdin's projections, Sn's valence shell holds 1.71 s and 2.77 p electrons, of which the p orbital along the axis of Vzz holds 0.86 electrons, and the two across it 0.95 each on average. These counts move charge from anions to cations, so they compare only between sites with like neighbours, and to about 0.03 electron. In our tests an imbalance of under 0.2 electron followed the gradient poorly. In a few test crystals an s electron was worth about +3.6 mm/s of shift, and a p electron −0.4."]}, "run_times": {"this_property": ["r²SCAN+rVV10 single point with electric field gradients, 2 runs (16 atoms): 27 s (240 k-points) and 43 s (480 k-points) on 16 vCPUs (Intel Xeon).", "r²SCAN+rVV10 single point (16 atoms, 250 k-points): 36 s on 16 vCPUs (Intel Xeon).", "Together these used 28 vCPU-minutes."]}}